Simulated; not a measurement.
{"formula": "LaCoIrGe2", "space_group": "I-4m2", "property": "relaxed structure and formation energy", "method": {"name": "r²SCAN", "program": "dft", "known_error": "On magnetic metals in our tests, it missed measured formation enthalpies by 0.08 eV per atom and volumes by 2% on average. Its competing phases and elements may have used any of our builds. Put on one zero, their energies agreed within 0.13 meV per atom in nine of ten, but about one magnetic run in fifty ended in another state."}, "notes": ["A learned potential took the relaxation's first steps, and DFT finished it. No distortion of lower symmetry was looked for, except any that an order of spins or orbitals brings, so the crystal may be unstable against one.", "The values with spin–orbit coupling rest on a further run, with no atom moved and the spins started along c. All the others leave it out.", "The hull is built from a list of measured and predicted phases of these elements, in the same method. Most of those were relaxed by a learned potential and then loosely by DFT, which in a few left the potential's cell as it was.", "In our tests the cohesive energies of 22 transition metals missed by 0.4 eV per atom on average, and a compound carries its elements' errors in proportion.", "The states at the Fermi level are averaged over about 0.1 eV.", "The formation energy is relative to double hcp La, ferromagnetic fcc Co (lower in r²SCAN than its usual form), fcc Ir and diamond Ge.", "Our list of phases has no other structure of this formula, so none was compared.", "r²SCAN puts the magnetic metals Cr, Fe and Co too low in energy beside many of their compounds, so one that has been made can seem unstable, most of all where that element is among its competing phases. In our tests, the formation energies of CoSb, Co₂P, Zr₂Co, HfCo₂, FeGe, FeSi and Cr₃Si lay about 0.1 to 0.2 eV per atom above measured ones, but those of Pt's alloys with Cr or Fe (CrPt₃, FePt, FePt₃ and Fe₃Pt) lay about as far below."], "caution": "Some of these results are doubtful; see the notes after them.", "structure": {"cell": {"a": 4.219, "c": 10.268}, "sites": [["La", "2a", 0, 0, 0], ["Co", "2c", 0, 0.5, 0.25], ["Ir", "2d", 0, 0.5, 0.75], ["Ge", "4e", 0, 0, 0.3667]], "relaxed_in": "r²SCAN", "before_relaxation": {"source": "a calculated one from the Alexandria database", "space_group": "I-4m2", "cell": {"a": 4.136, "c": 10.658}, "sites": [["La", "2a", 0, 0, 0], ["Co", "2c", 0, 0.5, 0.25], ["Ir", "2d", 0, 0.5, 0.75], ["Ge", "4e", 0, 0, 0.3711]]}}, "values": {"formation_energy_eV_per_atom": -0.691, "energy_above_hull_meV_per_atom": 26, "cohesive_energy_eV_per_atom": 5.4, "band_gap_eV": 0.0, "states_at_fermi_level_per_eV_per_atom": 0.54, "unenhanced_sommerfeld_coefficient_mJ_per_K2_per_mol_of_atoms": 1.27, "density_g_per_cm3": 9.73, "volume_Å3_per_atom": 18.28, "magnetic_order": "antiferromagnetic", "kind_of_order_is_decided_in_this_method": true, "net_moment_μB_per_formula_unit": 0.0, "formation_energy_with_spin_orbit_eV_per_atom": -0.687, "band_gap_with_spin_orbit_eV": 0.0, "states_at_fermi_level_with_spin_orbit_per_eV_per_atom": 0.55, "dimensions_of_bonding": 3, "is_polar": false, "nearest_neighbours_Å": {"Co–Ge": 2.43, "Ir–Ge": 2.43, "La–Ge": 3.28}, "neighbours": {"La": "8 Ge at 3.28 Å, 4 Co at 3.32 Å and 4 Ir at 3.32 Å [2 more Ge at 3.77 Å]", "Co": "4 Ge at 2.43 Å, 4 Ir at 2.98 Å and 4 La at 3.32 Å", "Ir": "4 Ge at 2.43 Å, 4 Co at 2.98 Å and 4 La at 3.32 Å", "Ge": "2 Co at 2.43 Å, 2 Ir at 2.43 Å, 1 Ge at 2.74 Å and 4 La at 3.28 Å [1 more La at 3.77 Å]"}, "lowest_mixture_of_other_formulas": [{"formula": "LaIrGe2", "space_group": "Cmcm", "share_of_atoms": 0.8, "formation_energy_eV_per_atom": -0.896, "structure_is_by_analogy": true}, {"formula": "Co", "share_of_atoms": 0.2}], "energy_above_that_mixture_meV_per_atom": 26}, "notes_on_the_results": {"notes": ["Only some starts reach its moments, and DFT often gives such a metal moments that the real one lacks, so this one's may not be real."]}, "run_times": {"relaxation_and_ground_state": ["The learned potential PET-OMat, first guess at the structure, which DFT may not use (5 atoms): 11 s on 4 vCPUs (AMD EPYC).", "r²SCAN single point, 18 runs: from 7 s (5 atoms, 400 k-points, light settings) to 44 s (10 atoms, 200 k-points, spin-polarised, light settings) on 4 vCPUs (AMD EPYC), summing to 5.7 min.", "r²SCAN single point, 4 runs (10 atoms): from 13 s (200 k-points, light settings) to 22 s (288 k-points, spin-polarised, light settings) on 16 vCPUs (AMD EPYC), summing to 68 s.", "r²SCAN relaxation, 2 runs (5 atoms, 400 k-points, 4 steps): 17 s and 22 s (spin-polarised) on 4 vCPUs (AMD EPYC).", "r²SCAN relaxation, 3 runs (10 atoms, spin-polarised): from 22 s (200 k-points, 7 steps) to 49 s (576 k-points, 4 steps) on 16 vCPUs (AMD EPYC), summing to 96 s.", "r²SCAN single point with band energies (10 atoms, 576 k-points, bands at 250 k-points, spin-polarised): 41 s on 16 vCPUs (AMD EPYC).", "r²SCAN single point with density of states (10 atoms, 5×5×5 k-mesh, 10×10×10 k-mesh for the density of states, spin-polarised): 19 s on 16 vCPUs (AMD EPYC).", "r²SCAN+SOC single point with density of states (10 atoms, 5×5×5 k-mesh, 10×10×10 k-mesh for the density of states): 61 s on 16 vCPUs (AMD EPYC).", "Together these used 1.7 vCPU-hours."]}}